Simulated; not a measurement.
{"formula": "Cu5Au7", "space_group": "C2/m", "property": "optical response and colour of a metal", "method": {"name": "r²SCAN", "program": "dft", "known_error": "In our tests on 21 metals, its reflectance near 633 nm missed the measured one by 4 percentage points in the median, but by 19 to 28 in copper, TiN and AuAl₂, and in an earlier test by 38 in VN."}, "notes": ["The spectrum is that of independent particles, without local fields or spin–orbit coupling. The free electrons' damping isn't calculated, but taken as 0.1 eV. The transitions between bands are smeared by 0.1 eV, and their lifetimes, which would smooth peaks and dips, are left out.", "A reflectance is a flat surface's at normal incidence, and the colour is that of its mirror reflection in daylight. They and ε are means over polarisations. The film is free-standing and has that mean ε, and the sunlight is AM1.5G. The sphere is far smaller than the wavelength, and a value for a range is a mean over photon energy.", "r²SCAN puts the filled d bands of Cu and Au too high, so any transitions from them begin too low, in a true metal by some tenths of an eV.", "The lowest plasmon is taken as the first energy at which ε₁ rises through zero with an ε₂ under 2, or under 5 if that zero is sharp."], "values": {"unscreened_plasma_energy_of_free_electrons_eV": 7.42, "least_unscreened_plasma_energy_over_polarisations_eV": 7.09, "polarisation_of_plasmon_and_onset": "none, as they are those of the mean ε", "lowest_plasmon_eV": null, "interband_onset_eV": null, "reflectance_percent": {"450 nm": 53, "550 nm": 63, "633 nm": 70, "650 nm": 73}, "permittivity_at_633_nm": {"ε1": -9.9, "ε2": 8.2}, "interband_ε2": {"0.5 eV": 82, "0.75 eV": 34, "1 eV": 12, "1.25 eV": 6.1, "1.5 eV": 3.7, "2 eV": 7.7, "3 eV": 7.0, "5 eV": 4.8}, "plasmonic_quality_−ε1/ε2_at_633_nm": 1.2, "colour_CIELAB": {"L*": 84, "a*": 1, "b*": 9, "C*": 9}, "sunlight_absorbed_by_an_opaque_piece_percent": 22, "daylight_through_a_10_nm_film_percent": 40, "width_of_hyperbolic_range_eV": 0.0, "absorption_of_a_small_sphere_in_water_um2_per_um3": {"400 to 700 nm": 29, "700 to 1350 nm": 1.8}, "mean_interband_ε2_from_800_to_2500_nm": 22}, "structure": {"cell": {"a": 13.93, "b": 2.842, "c": 10.948, "beta": 123.12}, "sites": [["Cu", "2a", 0, 0, 0], ["Cu", "4i", 0.1694, 0, 0.4957], ["Cu", "4i", 0.2834, 0, 0.2816], ["Au", "2d", 0, 0.5, 0.5], ["Au", "4i", 0.0725, 0, 0.7621], ["Au", "4i", 0.3268, 0, 0.9667], ["Au", "4i", 0.3851, 0, 0.7431]], "relaxed_in": "r²SCAN", "starting_structure": "a calculated one from the Alexandria database"}, "ground_state": {"method": "r²SCAN", "program": "dft", "energy_above_hull_meV_per_atom": 32, "magnetic_order": "none"}, "notes_on_the_results": {"notes": ["The free electrons' plasma energy is 7.42 eV (7.7 at 12° from c, 7.5 along b and 7.1 at 21° from a). The mean ε₁ first rises through zero at 5.71 eV, but with an ε₂ of 4.4 that is too damped to count as a plasmon. With such a loss a zero counts only if its width is under a fifth of its energy, and this one's width is more than that energy. The mean ε has no plasmon up to 23 eV.", "Up to 8 eV, the mean ε₂ of the transitions between bands has a local peak of 8.2 at 2.2 eV. It is already over 1 at 0.3 eV, the lowest energy that is looked at, so no onset is given.", "At 633 nm, depending on the polarisation, the reflectance runs from 67 to 75%, a contrast of 7 points by the unrounded values.", "The absorption of a small sphere of it in water has no strong, clear peak between 0.5 and 5 eV, but rises to 81 μm² per μm³ by 5 eV. The sphere's plasmon needs ε₁ near −3.5 and a small ε₂.", "From 5.46 eV to 6.20 eV, ε₁ is negative for one polarisation and positive for another. But to count as hyperbolic it has to be larger in size than ε₂ in both, and no such range is 0.05 eV wide. Within that stretch it comes nearest at 5.85 eV, where ε is −0.31 + 4.4i at 22° from a and 0.30 + 4.3i at 55° from c."]}, "run_times": {"this_property": ["r²SCAN single point with independent-particle optics (12 atoms, 400 k-points, 174 bands, k·p interpolation between the k-points): 2.3 min on 16 vCPUs (Intel Xeon)."]}}